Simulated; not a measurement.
{"formula": "K6Cu2O5", "space_group": "C2/m", "property": "electric field gradients and quadrupole couplings", "method": {"name": "r²SCAN+U (U = 3 eV on Cu)", "program": "dft", "known_error": "In our tests on 74 crystals, none a known magnet or with a U, 83 quadrupole couplings lay typically 10% from the measured ones, but small ones can be far off, and in four salts with nearly degenerate d orbitals Fe's Mössbauer splittings were mostly 1.6 to 3 times too large."}, "notes": ["The gradients are for atoms at rest. Vzz is the tensor's principal value of largest size. A coupling is the size of eQVzz/h, for the isotope's tabulated quadrupole moment Q (Stone, IAEA, INDC(NDS)-0833, 2021). A site's number counts its element's sites in the structure's order.", "The gradients are those of the magnetic state, whose order, uneven filling of the orbitals or slight distortion can give a site a gradient or an asymmetry that the structure's symmetry forbids. Where it makes a site's atoms differ, the largest is given. An NQR line leaves out the hyperfine field of that order, which would split it.", "The remaining notes are on the crystal's structure and ground state.", "In our tests on ten oxides and oxychlorides of divalent Cu, the gap in r²SCAN with a U missed measured ones by 0.4 eV on average, and was from 1.0 too narrow to 0.4 too wide.", "r²SCAN+U can choose the wrong magnetic order, or give one to a crystal that really has none."], "caution": "Some of these results are doubtful; see the notes after them.", "values": {"sites": {"K1": {"Vzz_1e21_V_per_m2": 3.83, "asymmetry": 0.59, "isotope": "39K", "quadrupole_coupling_size_MHz": 5.58, "highest_NQR_line_MHz": 2.95}, "K2": {"Vzz_1e21_V_per_m2": -2.92, "asymmetry": 0.82, "isotope": "39K", "quadrupole_coupling_size_MHz": 4.26, "highest_NQR_line_MHz": 2.35}, "K3": {"Vzz_1e21_V_per_m2": -1.62, "asymmetry": 0.91, "isotope": "39K", "quadrupole_coupling_size_MHz": 2.37, "highest_NQR_line_MHz": 1.34}, "Cu": {"Vzz_1e21_V_per_m2": 2.06, "asymmetry": 0.32, "Vzz_axis": "along b", "isotope": "63Cu", "quadrupole_coupling_size_MHz": 11.0, "highest_NQR_line_MHz": 5.58}, "O1": {"Vzz_1e21_V_per_m2": 4.25, "asymmetry": 0.79, "isotope": "17O", "quadrupole_coupling_size_MHz": 2.63, "highest_NQR_line_MHz": 0.719}, "O2": {"Vzz_1e21_V_per_m2": 7.45, "asymmetry": 0.1, "isotope": "17O", "quadrupole_coupling_size_MHz": 4.61, "highest_NQR_line_MHz": 1.38}}}, "structure": {"cell": {"a": 6.741, "b": 11.302, "c": 6.585, "beta": 87.12}, "sites": [["K", "4g", 0, 0.2386, 0], ["K", "4h", 0, 0.2127, 0.5], ["K", "4i", 0.3458, 0, 0.6794], ["Cu", "4i", 0.2058, 0, 0.183], ["O", "2a", 0, 0, 0], ["O", "8j", 0.1784, 0.3668, 0.7112]], "relaxed_in": "r²SCAN+U (U = 3 eV on Cu)", "starting_structure": "a calculated one, made by putting other elements into a structure from the Materials Project or the Crystallography Open Database and relaxing it with the learned potential PET-OMat"}, "ground_state": {"method": "r²SCAN+U", "program": "dft", "energy_above_hull_meV_per_atom": 40, "magnetic_order": "antiferromagnetic"}, "notes_on_the_results": {"notes": ["By Löwdin's projections, Cu's d orbitals hold 9.35 electrons, and dxy + dx²−y² − (dxz + dyz)/2 − dz² is +0.23, with z along the axis of Vzz. These counts move charge from anions to cations, so they compare only between sites with like neighbours, and to about 0.03 electron. A positive imbalance makes Vzz more positive, but uneven p orbitals, which aren't counted, often outweigh it.", "Where the asymmetry is near 1, Vzz's sign and axis say little.", "The remaining notes are on the crystal's structure and ground state.", "Against the structure on which the magnetic orders were first compared, the lowest one's relaxation strains the crystal by up to 1.2% and shifts atoms by up to 0.14 Å.", "The electrons with a U may settle in several states, and this is the lowest that a search found in this cell."]}, "run_times": {"this_property": ["r²SCAN+U single point with electric field gradients (13 atoms, 192 k-points, spin-polarised): 58 s on 16 vCPUs (Intel Xeon).", "r²SCAN+U single point (13 atoms, 192 k-points, spin-polarised): 70 s on 16 vCPUs (Intel Xeon).", "Together these used 34 vCPU-minutes."]}}